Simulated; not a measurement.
{"formula": "CsCF5", "space_group": "Amm2", "property": "band gap", "method": {"name": "HSE06, without phonons or spin–orbit coupling, but for the values that name the coupling", "program": "dft"}, "notes": ["HSE06's band edges were sought on its k-mesh, at points where the ground state's bands lie at or near their edges, and where its own levels pointed to a narrower gap. So a place that symmetry doesn't fix is usually taken from those bands, and is only rough.", "Coordinates of k are in the reciprocal axes of the conventional cell."], "values": {"band_gap_eV": 6.28, "gap_type": "indirect", "valence_top_at": "near k = (0.5, 0.23, 1)", "conduction_bottom_at": "Γ", "least_direct_gap_eV": 6.72, "least_direct_gap_at": "Γ", "band_gap_with_spin_orbit_eV": 6.23}, "structure": {"cell": {"a": 6.349, "b": 5.12, "c": 7.878}, "sites": [["Cs", "2a", 0, 0, 0], ["C", "2b", 0.5, 0, 0.4472], ["F", "2a", 0, 0, 0.6481], ["F", "4c", 0.3301, 0, 0.3497], ["F", "4e", 0.5, 0.2115, 0.5438]], "relaxed_in": "r²SCAN", "starting_structure": "a calculated one from the Alexandria database"}, "ground_state": {"method": "r²SCAN", "program": "dft", "energy_above_hull_meV_per_atom": 51, "band_gap_eV": 5.13, "magnetic_order": "none"}, "notes_on_the_results": {"notes": ["The gap with spin–orbit coupling is HSE06's, less the 0.05 eV that the coupling takes from the gap in r²SCAN on this structure."], "on_the_method": {"known_error": "In our tests on 19 halides to which it gave over 6 eV, HSE06 was 2 eV narrower than the measured gap on average."}}, "run_times": {"this_property": ["HSE06 single point with band energies (7 atoms, 48 k-points, bands at 4 k-points): 8 s on 16 vCPUs (Intel Xeon).", "r²SCAN+SOC single point with band energies (7 atoms, 72 k-points, with a search for the band edges over many further k-points): 14 s on 16 vCPUs (Intel Xeon).", "Together these used 5.9 vCPU-minutes.", "Of these, the runs added for a study of the band edges with spin–orbit coupling (methods run: r²SCAN+SOC) used 3.7 vCPU-minutes.", "A calculation may also rest on runs that weren't added for it."]}}